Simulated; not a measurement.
{"formula": "YSc2Mg", "space_group": "P4/mmm", "property": "plasma frequency and Fermi velocity", "method": {"name": "r²SCAN", "program": "The DFT code and BoltzTraP2 26.3.1", "known_error": "In our tests on 28 metals, its plasma frequencies missed the measured ones by 13% in the median and were mostly too high, most of all in the magnets Fe and FeSn, at 1.7 and 2.6 times the measured."}, "notes": ["BoltzTraP2 interpolated the bands from 476 irreducible k-points. The sums over the Fermi surface are at 300 K, without spin–orbit coupling. The plasma frequency is Drude's, unscreened. All electrons are taken to have one mean free path λ, which isn't calculated. Correlations that make electrons heavier are left out.", "These are the figures of the magnetic order that is given, and can change much with that order.", "The remaining notes are on the crystal's structure and ground state.", "r²SCAN can give a metal moments that are too large, or that the real one lacks, and can choose the wrong order."], "values": {"plasma_frequency_eV": 2.48, "rms_fermi_velocity_1e5_m_per_s": 2.83, "resistivity_times_mean_free_path_1e-16_ohm_m2": 24.5, "lowest_plasma_frequency_eV": 1.45, "highest_plasma_frequency_eV": 2.86, "resistivity_times_mean_free_path_along_best_axis_1e-16_ohm_m2": 19.4, "resistivity_times_mean_free_path_along_worst_axis_1e-16_ohm_m2": 51.7}, "structure": {"cell": {"a": 3.503, "c": 8.594}, "sites": [["Y", "1a", 0, 0, 0], ["Sc", "2h", 0.5, 0.5, 0.2714], ["Mg", "1b", 0, 0, 0.5]], "relaxed_in": "r²SCAN", "starting_structure": "a calculated one from the Alexandria database"}, "ground_state": {"method": "r²SCAN", "program": "dft", "energy_above_hull_meV_per_atom": 68, "magnetic_order": "antiferromagnetic"}, "notes_on_the_results": {"notes": ["The plasma frequency is 2.86 eV in the ab plane and 1.45 along c, with a root mean square of 2.48. On their own k-mesh, these sums have 0.77 states per eV and atom at the Fermi level.", "The resistivity times λ is 19.4 × 10⁻¹⁶ Ω m² in the ab plane and 51.7 along c, with a harmonic mean of 24.5."]}, "run_times": {"this_property": ["r²SCAN single point with band energies, 5 runs (4 atoms, 1,960 k-points, spin-polarised): from 12 s (bands at 84 k-points) to 48 s (bands at 320 k-points) on 16 vCPUs, summing to 2.6 min.", "BoltzTraP2, band interpolation and Boltzmann transport, 3 runs (4 atoms, 8 bands): from 6 s (84 irreducible k-points) to 9 s (476 irreducible k-points) on 4 vCPUs (AMD EPYC), summing to 21 s.", "Together these used 44 vCPU-minutes."]}}